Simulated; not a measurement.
{"formula": "Li2CaMnI6", "space_group": "R3", "property": "Bader charges", "method": {"name": "r²SCAN+U+rVV10 (U = 1.7 eV on Mn), with Bader's analysis of the density", "program": "our DFT code", "known_error": "In our tests on over 100 crystals, our DFT code's and VASP's mean charges of an element differed by 0.01 e in the median, and by about 0.3 e at most, in perchlorates, where our DFT code's match a calculation with all the electrons."}, "notes": ["A Bader charge is not an oxidation state: in a salt it's usually smaller, and in an alloy it also counts how the atoms share the space.", "Our own script averages the atoms' charges, and gives any maximum of the density on a bond between two like atoms of a non-metal or metalloid to those atoms.", "The values leave out spin–orbit coupling.", "The remaining notes are on the crystal's structure and ground state.", "In our tests on five chlorides and bromides, the gap in r²SCAN with a U was up to 1.5 eV too narrow.", "With spin–orbit coupling a gap in r²SCAN+U+rVV10 is usually too narrow, so it needn't be nearer the real one than the gap without.", "r²SCAN+U+rVV10 can choose the wrong magnetic order, or give one to a crystal that really has none."], "caution": "The crystal's structure or ground state is in some doubt; see the notes after the results.", "structure": {"cell": {"a": 7.429, "c": 20.612}, "sites": [["Li", "3a", 0, 0, 0], ["Li", "3a", 0, 0, 0.4981], ["Ca", "3a", 0, 0, 0.1836], ["Mn", "3a", 0, 0, 0.6823], ["I", "9b", 0.0046, 0.3358, 0.7557], ["I", "9b", 0.0152, 0.6959, 0.594]], "relaxed_in": "r²SCAN+U+rVV10 (U = 1.7 eV on Mn)", "starting_structure": "a calculated one from the Alexandria database"}, "values": {"mean_charges_e": {"Li": 0.91, "Ca": 1.52, "Mn": 1.24, "I": -0.76}, "mean_basin_volumes_Å3": {"Li": 4.2, "Ca": 14.5, "Mn": 13.8, "I": 48.5}}, "ground_state": {"method": "r²SCAN+U+rVV10", "program": "our DFT code", "energy_above_hull_meV_per_atom": 36, "magnetic_order": "antiferromagnetic", "kind_of_order_is_decided_in_this_method": false}, "notes_on_the_results": {"notes": ["The remaining notes are on the crystal's structure and ground state.", "The magnetic order is undecided, since the lowest states are too close to rank with confidence. The spins lie 7.4 Å or more apart and hardly couple, so they would be paramagnetic at all but the lowest temperatures.", "The ground state's band edges weren't searched for again with spin–orbit coupling, so its gap with that may be too wide."]}, "run_times": {"this_property": ["Our DFT code, r²SCAN+U+rVV10 single point with Bader charges (20 atoms, 64 k-points, spin-polarised): 2.2 min on 16 vCPUs (Intel Xeon)."]}}